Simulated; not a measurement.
{"formula": "Cs6ReP4", "space_group": "P6_3mc", "property": "Bader charges", "method": {"name": "r²SCAN+rVV10, with Bader's analysis of the density", "program": "our DFT code", "known_error": "In our tests on over 100 crystals, our DFT code's and VASP's mean charges of an element differed by 0.01 e in the median, and by about 0.3 e at most, in perchlorates, where our DFT code's match a calculation with all the electrons."}, "notes": ["Sites are numbered by element in the order of the structure's list, and are given only where an element's atoms differ by 0.05 e or more.", "A Bader charge is not an oxidation state: in a salt it's usually smaller, and in an alloy it also counts how the atoms share the space.", "Our own script averages the atoms' charges, and gives any maximum of the density on a bond between two like atoms of a non-metal or metalloid to those atoms.", "Electrons between the atoms, as in an electride, count as an atom's unless the density has a maximum there.", "The values leave out spin–orbit coupling."], "caution": "The crystal's structure or ground state is in some doubt; see the notes after the results.", "structure": {"cell": {"a": 10.758, "c": 8.544}, "sites": [["Cs", "6c", 0.1429, 0.8571, 0], ["Cs", "6c", 0.4636, 0.5364, 0.3095], ["Re", "2b", "1/3", "2/3", 0.709], ["P", "2b", "1/3", "2/3", 0.9739], ["P", "6c", 0.2187, 0.7813, 0.6241]], "relaxed_in": "r²SCAN+rVV10", "starting_structure": "a calculated one from the Alexandria database"}, "values": {"mean_charges_e": {"Cs": 0.66, "Re": 0.52, "P": -1.1}, "charges_of_unlike_sites_e": {"Cs1": 0.62, "Cs2": 0.71}, "mean_basin_volumes_Å3": {"Cs": 42.3, "Re": 19.5, "P": 37.4}, "electrons_outside_the_atoms_per_formula_unit": 0.08}, "ground_state": {"method": "r²SCAN+rVV10", "program": "our DFT code", "energy_above_hull_meV_per_atom": 0, "magnetic_order": "ferromagnetic", "kind_of_order_is_decided_in_this_method": false}, "notes_on_the_results": {"notes": ["The density has maxima away from the nuclei, whose 0.08 electrons per formula unit belong to no atom.", "The remaining notes are on the crystal's structure and ground state.", "The magnetic order is undecided, since a rougher run with opposed spins, which are slight within the atomic spheres, ended near or below parallel spins and wasn't followed up. DFT often gives a metal weak moments that the real one lacks, so this one's may not be real.", "The ground state's Fermi level lies about 0.5 eV above a gap of about 0.4 eV, with 2 electrons between them for every 22 atoms."]}, "run_times": {"this_property": ["Our DFT code, r²SCAN+rVV10 single point with Bader charges, 2 runs (22 atoms, 150 k-points, spin-polarised): 1.7 to 4.1 min each on 16 vCPUs."]}}